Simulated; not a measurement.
{"formula": "Co(O2)F2", "space_group": "P2/c", "property": "orbital make-up of the electronic states", "method": {"name": "r²SCAN+U+rVV10 (U = 2.3 eV on Co), with Löwdin's projections of the states", "program": "our DFT code", "known_error": "In our tests on eleven compounds of Cr to Ni, VASP's U, which acts on other orbitals than our DFT code's, gave the d states 1 to 9 points more of the valence edge, in one made the lowest empty state another band's, and moved the d states' centre up by up to 0.4 eV and the anion's p down by up to 0.6 in the five where those were compared, while another choice of orbitals often changes a share by 10 to 60% of itself."}, "notes": ["Our DFT code projects the states on free atoms' orbitals, made orthogonal by Löwdin's method, and our own script averages over energy, so counts and shares are approximate.", "A shell's centre is the mean energy of the middle 80% of its filled states, over all its element's atoms, and its marks are the means around their 10% and 90% points. Its count includes its share of the bonds, so a formally empty shell has one too.", "What a shell has below the lowest energy that is counted, as in the 2s bands of N, O and F, is left out, so its count can be short.", "Energies are from the valence-band top, and states are counted down to −12 eV. A shell may have gaps between its marks, so its centre is a mean and needn't be a level. Weight in a distant band can pull a mark far out, and the centre too.", "The U lowers the filled states of the shell that it acts on and raises the empty ones, so these figures depend on its size.", "The shares of the highest filled and the lowest empty state are means over any states that are degenerate with them. Those within 0.3 eV can differ, since a flatter band nearby can outweigh that state.", "The rest of the states lies in shells that aren't named, such as most elements' outer s, or in no orbital, as between the atoms. Most metals' empty p shells aren't projected on, so their neighbours' counts and shares take in part of that weight.", "The remaining notes are on the crystal's structure and ground state.", "In our tests on oxides, the gap in r²SCAN with a U missed measured ones by 0.5 eV on average, and was about as often too wide as too narrow.", "r²SCAN+U+rVV10 can choose the wrong magnetic order, or give one to a crystal that really has none."], "caution": "The crystal's structure or ground state is in some doubt; see the notes after the results.", "values": {"filled_shells": {"Co 3d": {"electrons_per_atom": 7.1, "centre_eV": -2.26, "lower_mark_eV": -5.5, "upper_mark_eV": -0.3}, "O 2p": {"electrons_per_atom": 3.7, "centre_eV": -4.61, "lower_mark_eV": -7.2, "upper_mark_eV": -0.1}, "F 2p": {"electrons_per_atom": 5.7, "centre_eV": -4.15, "lower_mark_eV": -5.8, "upper_mark_eV": -1.9}}, "shares_within_0.3_eV_of_the_valence_band_top_percent": {"O 2p": 70, "Co 3d": 26, "F 2p": 3}, "shares_within_0.3_eV_of_the_conduction_band_bottom_percent": {"O 2p": 98, "the rest": 2}, "shares_of_the_highest_filled_state_percent": {"O 2p": 99}, "shares_of_the_lowest_empty_state_percent": {"O 2p": 97, "the rest": 2}, "other_spins_edge_below_the_valence_band_top_eV": 0.0, "other_spins_edge_above_the_conduction_band_bottom_eV": 0.01, "top_and_bottom_have_opposite_spins": true}, "structure": {"cell": {"a": 7.969, "b": 3.131, "c": 5.445, "beta": 90.74}, "sites": [["Co", "2e", 0, 0.2495, 0.25], ["O", "4g", 0.4243, 0.1904, 0.2483], ["F", "4g", 0.1196, 0.2508, 0.9192]], "relaxed_in": "r²SCAN+U+rVV10 (U = 2.3 eV on Co)", "starting_structure": "a calculated one from the Alexandria database"}, "ground_state": {"method": "r²SCAN+U+rVV10", "program": "our DFT code", "energy_above_hull_meV_per_atom": 8, "magnetic_order": "ferrimagnetic", "kind_of_order_is_decided_in_this_method": false}, "notes_on_the_results": {"notes": ["The remaining notes are on the crystal's structure and ground state.", "The crystal's relaxation began in space group C2/m with 5 atoms in the primitive cell, and didn't keep that symmetry.", "The crystal holds O₂ or O₃ units that are hardly reduced. They gain from oxygen's fitted energy without having reacted, so it looks more stable than it is.", "The magnetic order is undecided, since the orders that were compared may have ended in different structures or states.", "The electrons with a U may settle in several states, and this is the lowest that a search found in this cell."]}, "run_times": {"this_property": ["Our DFT code, r²SCAN+U+rVV10 single point with density of states (20 atoms, 80 k-points, 630-point k-mesh for the density of states, spin-polarised): 2.0 min on 16 vCPUs (Intel Xeon)."]}}